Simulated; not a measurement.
{"formula": "C10H8AgClN2", "space_group": "C2/c", "property": "lattice thermal conductivity", "of": {"temperature_K": 300}, "method": {"name": "the phonons' Boltzmann equation by relaxation times, with three-phonon and isotope scattering, and wave-like tunnelling between branches, on forces from r²SCAN+rVV10", "program": "The DFT code and phono3py 4.13, with our own scripts for the force constants", "known_error": "In our tests near 300 K, some in PBEsol, crystals that were too anharmonic for this method or had imaginary modes came out at 0.3 to 4 times the measured value."}, "notes": ["Hydrogen's zero-point motion is large, and its effect on the force constants is left out.", "Wavevectors q are in the reciprocal axes of the conventional cell.", "The remaining notes are on the crystal's structure and ground state.", "r²SCAN+rVV10 puts Cu's and Ag's filled d levels too high, so such a compound's gap is typically 0.6 to 1.1 eV too narrow, and can close."], "caution": "Some of these results are doubtful; see the notes after them.", "structure": {"cell": {"a": 12.827, "b": 13.328, "c": 5.833, "beta": 116.54}, "sites": [["Ag", "4e", 0, 0.0822, 0.25], ["C", "8f", 0.064, 0.3648, 0.3128], ["C", "8f", 0.1256, 0.3988, 0.1821], ["C", "8f", 0.1285, 0.3368, 0.5687], ["C", "8f", 0.2458, 0.4059, 0.3103], ["C", "8f", 0.2487, 0.3467, 0.6828], ["N", "8f", 0.1929, 0.1186, 0.4422], ["H", "8f", 0.0803, 0.4229, -0.0158], ["H", "8f", 0.086, 0.3039, 0.6749], ["H", "8f", 0.198, 0.1729, 0.1178], ["H", "8f", 0.2034, 0.068, 0.7849], ["Cl", "4e", 0, 0.8798, 0.25]], "relaxed_in": "r²SCAN+rVV10", "starting_structure": "a measured one from the Crystallography Open Database"}, "values": {"conductivity_W_per_m_K": null}, "ground_state": {"method": "r²SCAN+rVV10", "program": "dft", "energy_above_hull_meV_per_atom": 236, "magnetic_order": "none"}, "notes_on_the_results": {"notes": ["The conductivity isn't settled, since the fitted force constants give imaginary phonons, among them one of 18i cm⁻¹ at the zone-boundary point q = (1, 0, 0) (in the Brillouin zone of C2/c), with 40% of its kinetic energy on C, 37% on Ag, 11% on Cl and 10% on N, so the crystal may be unstable at 0 K in this method, though the error from the fit or the k-points can be as large in a soft mode.", "With the imaginary modes simply left out, phono3py gives 1.4 W/(m K) at 300 K, as a mean over directions, with principal values from 0.47 to 2.2. That is by relaxation times and tunnelling, and without four-phonon scattering. It may be far off, and counts as no value. In our test in DFT, five real crystals with modes of up to 110i cm⁻¹ came out at 0.3 to 1.9 times their measured conductivities.", "Its harmonic spectrum, by frozen waves, leaves it unsettled whether any mode is imaginary. The lowest came out at 16i cm⁻¹ at the zone-boundary point q = (1, 0, 0)."]}, "run_times": {"this_property": ["Drawing of randomly displaced supercells: 9 s on 4 vCPUs (AMD EPYC).", "r²SCAN+rVV10 single point, 74 runs: from 12 s (176 atoms, 3 k-points) to 67 s (132 atoms, 18 k-points) on 16 vCPUs (Intel Xeon), summing to 34 min.", "r²SCAN DFPT permittivity and Born charges with their ground state (44 atoms, 45 k-points, further k-points of its own for the field's response): 78 s on 16 vCPUs (Intel Xeon).", "phono3py, harmonic phonons, after a fit of force constants to given forces (44 atoms, 90 q-points): 13 min on 16 vCPUs (AMD EPYC).", "phono3py, phonon Boltzmann transport by relaxation times with three-phonon scattering, after a fit of force constants to given forces (44 atoms, 90 q-points): 16 min on 16 vCPUs (AMD EPYC).", "Together these used 17 vCPU-hours."]}}